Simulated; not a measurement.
{"formula": "Sr2CoPoO6", "space_group": "P2_1/c", "property": "orbital make-up of the electronic states", "method": {"name": "r²SCAN+U (U = 2.3 eV on Co), with Löwdin's projections of the states", "program": "our DFT code", "known_error": "In our tests on eleven compounds of Cr to Ni, VASP's U, which acts on other orbitals than our DFT code's, gave the d states 1 to 9 points more of the valence edge, in one made the lowest empty state another band's, and moved the d states' centre up by up to 0.4 eV and the anion's p down by up to 0.6 in the five where those were compared, while another choice of orbitals often changes a share by 10 to 60% of itself."}, "notes": ["Our DFT code projects the states on free atoms' orbitals, made orthogonal by Löwdin's method, and our own script averages over energy, so counts and shares are approximate.", "A shell's centre is the mean energy of the middle 80% of its filled states, over all its element's atoms, and its marks are the means around their 10% and 90% points. Its count includes its share of the bonds, so a formally empty shell has one too.", "What a shell has below the lowest energy that is counted, as in the 2s bands of N, O and F, is left out, so its count can be short.", "Energies are from the valence-band top, and states are counted down to −12 eV. A shell may have gaps between its marks, so its centre is a mean and needn't be a level. Weight in a distant band can pull a mark far out, and the centre too.", "The U lowers the filled states of the shell that it acts on and raises the empty ones, so these figures depend on its size.", "The shares of the highest filled and the lowest empty state are means over any states that are degenerate with them. Those within 0.3 eV can differ, since a flatter band nearby can outweigh that state.", "The rest of the states lies in shells that aren't named, such as most elements' outer s, or in no orbital, as between the atoms. At the lowest empty state it is so large that the named shells are a poor description. Most metals' empty p shells aren't projected on, so their neighbours' counts and shares take in part of that weight.", "The empty d shell of Sr is projected on for the shares, and not for the counts.", "The d shell of Sr is wide enough to take in part of the neighbours' states, so its weight in the filled states can be too high.", "These states are calculated without spin–orbit coupling, which would split Po 6p.", "The remaining notes are on the crystal's structure and ground state.", "Rough estimates, from structures that learned potentials relaxed, put some other structures of this formula higher, and DFT didn't calculate them.", "Nearly all the compounds of Po from which the hull is built are copies of like elements' compounds, so a missing competing phase is likelier than usual.", "In our tests on oxides, the gap in r²SCAN with a U missed measured ones by 0.5 eV on average, and was about as often too wide as too narrow.", "r²SCAN+U can choose the wrong magnetic order, or give one to a crystal that really has none."], "caution": "The crystal's structure or ground state is in some doubt; see the notes after the results.", "structure": {"cell": {"a": 5.744, "b": 5.758, "c": 9.926, "beta": 125.26}, "sites": [["Sr", "4e", 0.243, 0.0307, 0.7495], ["Co", "2a", 0, 0, 0], ["Po", "2d", 0.5, 0, 0.5], ["O", "4e", 0.1812, 0.2133, 0.4637], ["O", "4e", 0.2503, 0.7176, 0.4625], ["O", "4e", 0.3223, 0.016, 0.2517]], "relaxed_in": "r²SCAN+U (U = 2.3 eV on Co)", "starting_structure": "a guess, made by putting other elements into another crystal's structure, with its cell estimated from like compounds, by learned potentials and a fit to DFT's volumes"}, "values": {"filled_shells": {"Co 3d": {"electrons_per_atom": 7.1, "centre_eV": -2.74, "lower_mark_eV": -5.1, "upper_mark_eV": -0.3}, "Po 6p": {"electrons_per_atom": 1.3, "centre_eV": -5.34, "lower_mark_eV": -6.1, "upper_mark_eV": -2.8}, "O 2p": {"electrons_per_atom": 5.1, "centre_eV": -2.5, "lower_mark_eV": -5.4, "upper_mark_eV": -1.1}}, "shares_within_0.3_eV_of_the_valence_band_top_percent": {"Co 3d": 57, "O 2p": 40, "Sr 4d": 1, "the rest": 2}, "shares_within_0.3_eV_of_the_conduction_band_bottom_percent": {"O 2p": 60, "Sr 4d": 1, "Co 3d": 1, "the rest": 38}, "shares_of_the_highest_filled_state_percent": {"O 2p": 54, "Co 3d": 43, "Sr 4d": 1, "the rest": 2}, "shares_of_the_lowest_empty_state_percent": {"O 2p": 60, "the rest": 40}}, "ground_state": {"method": "r²SCAN+U", "program": "our DFT code", "energy_above_hull_meV_per_atom": 20, "magnetic_order": "antiferromagnetic"}, "notes_on_the_results": {"notes": ["The remaining notes are on the crystal's structure and ground state.", "The electrons with a U may settle in several states, and this is the lowest that a search found in this cell.", "The ground state's band edges weren't searched for again with spin–orbit coupling, so its gap with that may be too wide."]}, "run_times": {"this_property": ["Our DFT code, r²SCAN+U single point with density of states, 2 runs (40 atoms, 4×4×4 k-mesh, 7×7×7 k-mesh for the density of states, spin-polarised): 7.4 to 8.6 min each on 16 vCPUs (Intel Xeon).", "Of these, the runs added for the analysis of the shells (methods run: r²SCAN+U) used 2.0 vCPU-hours.", "Of these, the runs added for the analysis of the band edges (methods run: r²SCAN+U) used 2.3 vCPU-hours.", "A calculation may also rest on runs that weren't added for it."]}}